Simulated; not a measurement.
{"formula": "Ag2ZnSiS4", "space_group": "Pc", "property": "point defect", "of": {"defect": "interstitial H"}, "method": {"name": "HSE06 supercell at one k-point, with the atoms held where r²SCAN left them after a search in PBEsol, and corrected for its size", "program": "VASP 6.6.1, with our DFT code for the band gap and the permittivities, and pydefect 0.10.1 for the correction", "known_error": "Hydrogen's levels were 0.09 eV from measured ones on average in eight semiconductors."}, "notes": ["Charges from +1 to −1 were calculated, in a supercell of 64 atoms whose images lie 12.1 Å apart. There, at one mean-value k-point, away from Γ, VASP relaxed eleven defect structures with PBEsol, and then, with r²SCAN, the best at each charge that the defect held. A relaxation stops, often at its first step in the second functional, once it is predicted to gain under 4 meV more in the first or 8 meV in the second, and that gain is counted. One that runs out of steps may have up to 50 meV left. The size correction (after Kumagai and Oba) uses a static permittivity of 8.5 to 8.7 by axis.", "Only its likeliest places were calculated, so a lower one may have been missed. Only the nearest neighbours are listed, so longer bonds may be left out.", "The remaining notes are on the crystal's structure and ground state.", "r²SCAN puts Cu's and Ag's filled d levels too high, so such a compound's gap is typically 0.6 to 1.1 eV too narrow, and can close."], "caution": "Some of these results are doubtful; see the notes after them.", "values": {"host_band_gap_eV": 2.95, "stable_charges": [1, -1], "transition_levels": [{"charges": "+1/-1", "above_valence_band_eV": 1.95, "below_conduction_band_eV": 1.0}]}, "structure": {"cell": {"a": 6.427, "b": 6.553, "c": 10.163, "beta": 128.8}, "sites": [["Ag", "2a", 0, 0.1536, 0], ["Ag", "2a", 0.234, 0.3205, 0.7475], ["Zn", "2a", 0.7418, 0.3142, 0.242], ["Si", "2a", 0.4979, 0.184, 0.4951], ["S", "2a", 0.1529, 0.1994, 0.4816], ["S", "2a", 0.4096, 0.3156, 0.2733], ["S", "2a", 0.6124, 0.1265, 0.0075], ["S", "2a", 0.8166, 0.3406, 0.7188]], "relaxed_in": "r²SCAN", "starting_structure": "a calculated one from the Materials Project"}, "ground_state": {"method": "r²SCAN", "program": "our DFT code", "energy_above_hull_meV_per_atom": 0, "magnetic_order": "none"}, "notes_on_the_results": {"notes": ["VASP then ran HSE06 on four of the defect's structures and on the perfect cell, with the atoms held. Those are the states that were stable in r²SCAN or might become so, and the hybrid hasn't tested any other charge. The valence-band top is the perfect cell's highest level, moved by r²SCAN's step from its k-point to the true top, and the gap of 3.0 eV is HSE06's by our DFT code.", "As the Fermi level rises through the gap, the defect's charge goes from +1 to −1. (+1/−1) lies 1.95 eV above the valence-band top and 1.00 eV below the conduction-band bottom. It takes more than one electron at once (negative U), and there the charge 0 lies 0.96 eV higher by a hydrogen-like estimate.", "Counting from the valence-band top, the study from r²SCAN's energies, in the same gap, has (+1/−1) at 1.87 eV.", "At a charge of +1, it has 1 S at 1.37 Å, and one Ag atom has moved 0.8 Å away from it. At a charge of −1, it has 1 Si at 1.48 Å.", "HSE06 often makes so wide a gap too narrow, by a few tenths of an eV or, in the widest, by over 2 eV, so levels may lie further from one edge or both than is given, and one just inside the true gap may be missed."]}, "run_times": {"this_property": ["Our DFT code, r²SCAN single point (16 atoms, 36 k-points): 14 s on 4 vCPUs (AMD EPYC).", "Our DFT code, HSE06 single point with band energies (16 atoms, 36 k-points, bands at 1 k-point): 2.1 min on 16 vCPUs (AMD EPYC).", "Our DFT code, r²SCAN single point with band energies (16 atoms, 60 k-points, bands at 4 k-points): 22 s on 4 vCPUs (AMD EPYC).", "Our DFT code, r²SCAN DFPT Γ-point phonons, permittivity and Born charges with their ground state (16 atoms, 48 k-points, further k-points of its own for the field's response): 1.8 min on 16 vCPUs (AMD EPYC).", "pydefect, finite-size charge corrections, 16 runs: 2 to 3 s each on 4 vCPUs (AMD EPYC), summing to 34 s.", "Its runs, timed or not, include those on the perfect crystal, and the semilocal search for the defect's structures."]}}